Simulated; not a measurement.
{"formula": "CaB4O6F2", "space_group": "P-1", "property": "Seebeck coefficient against doping and temperature", "of": {"carriers": "holes"}, "method": {"name": "Boltzmann equation at a constant relaxation time, on r²SCAN's bands with spin–orbit coupling", "program": "The DFT code and BoltzTraP2 26.3.1", "known_error": "In our only tests with gaps over 1 eV in r²SCAN, on three oxides and TiCoSb, whose gaps reach 2.2 eV, it fell short of all 14 measured coefficients, typically by a third. Our checks add no k-points between the lines that a note describes, so a value can occasionally be off by several times what they show, above all where many bands cross near an edge, as in a supercell."}, "notes": ["Each mass is that of one parabolic band with as many holes and the same conductivity or Seebeck coefficient.", "While one sign of carrier conducts, the coefficient depends on how the relaxation time changes with energy, and not on its length. The second set of values has scattering in proportion to the density of states, which in doped crystals missed measurements by more, nearly always falling short, and sometimes had the wrong sign.", "Doping only moves the Fermi level in the static crystal's bands, which is crude at 10²¹ per cm³. Phonon drag and polarons are left out, and whether the crystal can be so doped or so heated isn't calculated.", "The remaining notes are on the crystal's structure and ground state.", "The gap in r²SCAN is typically 20 to 30% too narrow, by our tests."], "caution": "Some of these results are doubtful; see the notes after them.", "values": {"net_doping_per_cm3": [1e+18, 1e+19, 1e+20, 1e+21], "seebeck_coefficient_microvolt_per_K": {"300 K": [806, 608, 409, 208], "600 K": [822, 624, 425, 221], "900 K": [826, 628, 429, 225]}, "seebeck_coefficient_with_scattering_by_density_of_states_microvolt_per_K": {"300 K": [805, 606, 408, 207], "600 K": [829, 630, 432, 230], "900 K": [835, 636, 438, 235]}, "seebeck_coefficient_by_axis_microvolt_per_K": {"best conducting": {"300 K": [803, 605, 406, 204], "600 K": [820, 621, 422, 219], "900 K": [823, 625, 426, 222]}, "second": {"300 K": [838, 640, 441, 242], "600 K": [846, 648, 449, 246], "900 K": [852, 653, 454, 252]}, "third": {"300 K": [829, 630, 431, 224], "600 K": [828, 630, 431, 226], "900 K": [829, 631, 432, 228]}}, "conductivity_over_relaxation_time_1e18_per_ohm_m_s": {"300 K": [0.0021, 0.021, 0.21, 2.0], "600 K": [0.0015, 0.015, 0.15, 1.4], "900 K": [0.0011, 0.011, 0.11, 1.1]}, "conductivity_over_relaxation_time_by_axis_1e18_per_ohm_m_s": {"best conducting": {"300 K": [0.0056, 0.056, 0.56, 5.4], "600 K": [0.004, 0.04, 0.39, 3.7], "900 K": [0.0029, 0.029, 0.29, 2.8]}, "second": {"300 K": [0.00041, 0.0041, 0.041, 0.42], "600 K": [0.00037, 0.0037, 0.037, 0.37], "900 K": [0.00032, 0.0032, 0.031, 0.31]}, "third": {"300 K": [0.00017, 0.0017, 0.017, 0.18], "600 K": [0.00014, 0.0014, 0.014, 0.13], "900 K": [0.0001, 0.001, 0.01, 0.099]}}, "fermi_level_below_the_valence_band_top_eV": {"300 K": [-0.2, -0.14, -0.08, -0.01], "600 K": [-0.43, -0.31, -0.19, -0.07], "900 K": [-0.67, -0.49, -0.31, -0.13]}, "conductivity_mass_in_electron_masses": {"300 K": [14, 14, 14, 14], "600 K": [19, 19, 19, 20], "900 K": [25, 25, 25, 27]}, "seebeck_mass_in_electron_masses": {"300 K": [11, 11, 11, 10], "600 K": [6.4, 6.4, 6.3, 5.8], "900 K": [4.4, 4.4, 4.3, 4.0]}, "highest_power_factor_over_relaxation_time_1e10_W_per_m_K2_s": {"300 K": 8.6, "600 K": 6.9, "900 K": 5.4}, "doping_at_that_power_factor_per_cm3": {"300 K": 1e+21, "600 K": 1e+21, "900 K": 1e+21}, "seebeck_coefficient_at_that_power_factor_microvolt_per_K": {"300 K": 208, "600 K": 221, "900 K": 225}, "gap_of_these_bands_eV": 6.5}, "structure": {"cell": {"a": 6.465, "b": 6.485, "c": 8.766, "alpha": 98.56, "beta": 98.55, "gamma": 119.53}, "sites": [["Ca", "2i", 0.1298, 0.3847, 0.2566], ["B", "2i", 0.0101, 0.2506, 0.8174], ["B", "2i", 0.2738, 0.1205, 0.7223], ["B", "2i", 0.3367, 0.5108, 0.693], ["B", "2i", 0.4488, 0.0407, 0.2638], ["O", "2i", 0.0532, 0.0578, 0.7538], ["O", "2i", 0.1633, 0.4803, 0.7841], ["O", "2i", 0.2439, 0.8158, 0.2371], ["O", "2i", 0.3231, 0.9363, 0.7118], ["O", "2i", 0.4278, 0.3442, 0.7022], ["O", "2i", 0.4425, 0.2471, 0.266], ["F", "2i", 0.0607, 0.2832, 0.9904], ["F", "2i", 0.2138, 0.4548, 0.5237]], "relaxed_in": "r²SCAN", "starting_structure": "a calculated one from the Open Quantum Materials Database"}, "ground_state": {"method": "r²SCAN", "program": "dft", "energy_above_hull_meV_per_atom": 1, "magnetic_order": "none"}, "notes_on_the_results": {"notes": ["The holes are so heavy that they may hop rather than move in bands, which the calculation assumes.", "The bands have a gap of 6.50 eV, against a gap of 6.50 eV without spin–orbit coupling.", "Within 0.3 eV of their top, the valence bands have maxima at the zone-boundary point k = (0, 0.5, −0.5) (one valley) and at the zone-boundary point k = (0.5, 0, 0) (one valley, 0.03 eV lower). Here k is in the reciprocal axes of the conventional cell. Valleys with a barrier of under 15 meV between them count as one. Where two bands cross, the interpolation can make the crossing look like a valley.", "The sums count the calculated bands' states within 1.2 eV of the band edges, with BoltzTraP2's limit on the Fermi function's argument (fd._FD_XMAX) set to 60. For the second set, our script finds the mean squared velocity at each energy in bins of 0.005 meV, on up to eight randomly shifted k-meshes.", "BoltzTraP2 interpolated the bands from 772 k-points that symmetry leaves distinct, and misses further points near the edges by about 1 meV. The crystal's lattice planes lie up to 8.4 Å apart, so each k-point near a band edge was put on a line of 16 across the zone, at right angles to those planes. As a check, the sums were repeated with lines of half as many, and with a Fourier series that is smoother from one line to the next, each time with other random shifts. That changes the given tables of Seebeck coefficients and conductivities by 2% or less, with a coefficient's size taken as at least 86 μV/K and at most 500.", "The values without an axis are for grains of all orientations side by side. In so low a symmetry the axes are the conductivity's principal ones, which are found anew at each doping and temperature. It can conduct under 5% as well along the third as it does at best, so the coefficient there is of little use.", "The highest power factor is sought among the dopings of 10¹⁷ to 10²¹ per cm³ that give the coefficient the carriers' own sign, and leave the Fermi level within 0.5 eV of the gap. At 300, 600 and 900 K it is still rising at one of those limits."]}, "run_times": {"this_property": ["r²SCAN+SOC single point with band energies, 3 runs (26 atoms, 48 k-points): from 40 s (bands at 74 k-points) to 70 s (bands at 120 k-points) on 16 vCPUs (AMD EPYC), summing to 2.6 min.", "r²SCAN+SOC single point with band energies, 3 runs (26 atoms, 48 k-points): from 92 s (bands at 188 k-points) to 7.2 min (bands at 187 k-points) on 16 vCPUs (Intel Xeon), summing to 12 min.", "BoltzTraP2, band interpolation and Boltzmann transport, 3 runs (26 atoms, 12 bands): from 32 s (536 irreducible k-points) to 40 s (772 irreducible k-points) on 4 vCPUs (AMD EPYC), summing to 1.8 min.", "BoltzTraP2, band interpolation and search for valleys (26 atoms, 12 bands, 216 irreducible k-points): 4 s on 4 vCPUs (AMD EPYC).", "Together these used 3.9 vCPU-hours."]}}